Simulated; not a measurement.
{"subject": "A step of wet etching: the Si–N bond of Si(CH₂SiH₃)(OH)₂–NHSiH₃, attacked in water by two HF, with 3 further water molecules", "context": "The cluster is a free molecule that stands for one site of SiCN, with no lattice to hold it. The etchant is met in concentrated HF. Clusters and etchants are crossed systematically, so this needn't be a workable etch, and one step's rate isn't a film's etch rate.", "cluster_smiles": "O[Si:1](O)(C[SiH3])[NH:2][SiH3]", "etchant_smiles": "[FH:3].F", "numbered_atoms": "1 is the centre, 2 leaves it, and 3 or an atom like it attacks. Protons on N, O, S and halogens are free to move, so the names are of the starting forms.", "total_charge": 0, "method": {"search": "A learned potential (OrbMol-v2), with a correction for the solvent that we fitted to DFT, searched at random for the complexes, intermediates and saddles, with protons passing directly or by way of the other molecules. It kept only paths on which the named etchant breaks the named bond, though a water may bind the centre too, and which leave the cluster's other bonds whole. So an attack by another of the molecules, on another bond or on a capping group may be faster. Most of that search ran on a quicker network that we taught to copy the potential, which then refined the lowest. All structures are closed shells, so no path by way of radicals, or of the solid's own electrons and holes, was searched.", "structures_and_vibrations": "B3LYP-D4 in PySCF, in a C-PCM continuum of water with SMD's radii (but at least 2 Å for metals), then converged the lowest candidates, followed each saddle downhill to both its ends by relaxations in short steps, and gave the vibrations, by differences of its forces. Its basis is def2-SVP on H to F, and def2-TZVP on heavier atoms without the main groups' f functions, with diffuse functions on N, chalcogens and halogens. Every structure, vibration and energy here is from DFT or beyond. ", "energies": "Final energies are single points by PySCF, in the def2-TZVPD basis with density fitting, in SMD's continuum of water at 25 °C, with SMD18's radii for Br and I and at least 2 Å for each metal. Elements past Kr have def2's scalar-relativistic core potentials, and there is no other relativity, no spin–orbit coupling and no counterpoise correction. The second continuum is C-PCM, with 1.2 times the van der Waals radii (1.32 Å for H, and at least 2.4 Å for metals) and no surface tensions. The values in a vacuum are on the same structures. There most ions with two or more negative charges don't bind their last electrons, which only the basis holds in. CCSD(T) is a composite estimate of its basis limit in a vacuum, with ωB97M-V's solvation energy added: Hartree–Fock in quadruple zeta, MP2's correlation extrapolated from triple and quadruple zeta (both by PySCF), and Psi4's DLPNO-CCSD(T) less its local MP2 in triple zeta, with its normal cut-offs, but for a tight one on pairs and looser ones on triples. The bases are jun-cc-pV(n+d)Z for H, B to F and Al to Cl, cc-pwCVnZ for the d block, and aug-cc-pwCVnZ less its highest diffuse shell for the heavier p block, with core potentials from Cu on. The d block's outer cores and the heavier p block's d shells are correlated, and other cores are frozen. On 14 small reactions of ours, the local approximation was 0.014 eV (0.6% of their mean size) from canonical CCSD(T) on average, and at most 0.04 eV (3%), and bound every complex a little too weakly. ωB97M-V was repeated in def2-QZVPPD, as a check of the basis. Psi4 repeated ωB97M-V as a second code, with PCMSolver's IEF-PCM on the same spheres, in the median of five tilings. It began from PySCF's orbitals in a small basis, and took from PySCF SMD's surface tensions and any core potentials' integrals.", "charges_and_bond_orders": "Charges, Wiberg's bond orders (both in intrinsic atomic orbitals) and frontier levels are ωB97M-V's in SMD. Atoms are numbered by their lines in that point's own structure, and angles are in degrees.", "free_energies": "A free energy adds to each method's energy the zero-point and thermal terms of a rigid rotor and harmonic oscillator, with Grimme's free-rotor entropy for soft modes, at 1 mol/L. Each state is the lowest arrangement that was found for it, with no symmetry number or entropy of conformers, so values are for one bond. Changes of conformer and of hydrogen bonds, the moves of protons away from an intermediate's centre or within the reactants' and products' complexes, and a metal's uptake of water are all taken to be fast.", "barriers_and_rates": "The barrier is the largest rise in free energy along the path, from the separate reactants, their complex, or any intermediate that is reached before that rise's top. B3LYP-D4, with estimated thermal terms, judges which minima off the path are so reached. But where such a minimum seemed deep enough to raise the barrier, and its way in lay within about 30 kJ/mol of that top, ωB97M-V at 25 °C settles it for all methods. Every method's barrier is along the path that is lowest by ωB97M-V, which needn't be its own lowest. Rates are Eyring's, with no tunnelling or recrossing. The continuum is that of pure water at 25 °C at every temperature, which is a rough stand-in for a hot or concentrated bath, and its own entropy is counted in the energy. Bringing molecules together costs a gas's entropy here, so a barrier from the separate reactants probably grows too fast with temperature, by roughly 15 kJ/mol in 100 K, and these rates give no reliable activation energy."}, "known_errors": "These calculations missed their check against measurements, in every method. On 31 measured rates of molecules in water, ωB97M-V's barriers are 13 kJ/mol (17%) off on average, which is over a hundredfold in rate. It orders 49 of 53 clearly different pairs of molecules' rates rightly, but its differences are about as far off as the measured ones are large. Against 19 etch rates of Si, Ge and their compounds, each taken as one site's barrier, it's 27 kJ/mol (30%) off, and orders only 16 of 21 clear pairs rightly, so it doesn't predict selectivities. Its 22 activation energies are 30 kJ/mol (51%) too low on average. No molecule tested an oxidation, fluoride's attack on Si, or any bond of Si or Ge but Si–O, and nothing tested HfO₂, ZrO₂, a low-k film or any III–V compound but AlN. For Si–N bonds, ωB97M-V's barriers are 38 kJ/mol (40%) too low on average against six etch rates of silicon nitride, and they wrongly make it faster than silica in dilute HF. In our own tests, three new searches in place of the one, with an earlier and less thorough way of following them up, moved 102 barriers by 4 kJ/mol (6%) on average, 13 of them by over 10, and by at most 26. Converging and vibrating the structures again in a triple-zeta basis on every atom moved 21 smaller cases' barriers by 1.2 kJ/mol (1.4%) on average, and by at most 4. The forces leave out the grid's response. Adding it, on a finer grid, moved 34 structures' free energies by 0.3 kJ/mol on average (0.4% of a typical barrier), and by at most 3.", "separate_reactants": {"about": "The zero of every level is the cluster alone at 1 mol/L, and the etchant together with its waters at 1 mol/L, each in the continuum. That leaves out the coming together of HF and HF from a dilute bath, whose free energy is +4 kJ/mol by ωB97M-V at 1 mol/L, from three waters round each.", "cluster": {"centre": "Si2", "centre's_charge": 1.8, "centre's_neighbours": [{"atoms": "Si2–N6", "group": "NH(Si), which leaves", "length_ang": 1.714, "bond_order": 0.77, "charge": -1.21, "hydrogen_bonds_accepted": 0}, {"atoms": "Si2–O1", "group": "OH", "length_ang": 1.656, "bond_order": 0.73, "charge": -0.91, "hydrogen_bonds_accepted": 0, "angle_from_the_leaving_atom": 102}, {"atoms": "Si2–O3", "group": "OH", "length_ang": 1.655, "bond_order": 0.76, "charge": -0.91, "hydrogen_bonds_accepted": 0, "angle_from_the_leaving_atom": 111}, {"atoms": "Si2–C4", "group": "CH₂(Si)", "length_ang": 1.851, "bond_order": 0.77, "charge": -1.14, "angle_from_the_leaving_atom": 115}], "highest_filled_eV": -9.756, "lowest_empty_eV": 0.785}, "etchant_with_its_waters": {"molecules": "2 HF + 3 H₂O", "highest_filled_eV": -11.835}}, "mechanism": "associative: the centre takes a new group, and the bond breaks afterwards", "lowest_path_found": [{"point": "the reactants' complex", "molecules": "Si₃CH₁₂NO₂⁺ + HF₂⁻ + 3 H₂O", "free_energy_at_25_C_kJ_per_mol": {"ωB97M-V": 20.0, "PBE0-D3(BJ)": 15.0, "r²SCAN-D4": 14.2, "LC-ωPBE-D3(BJ)": 19.3, "ωB97M-V in C-PCM": 21.6}, "energy_without_thermal_terms_by_ωB97M-V_kJ_per_mol": -47.1, "centre": "Si2", "centre's_charge": 1.79, "centre's_neighbours": [{"atoms": "Si2–N6", "group": "NH₂(Si), which leaves", "length_ang": 1.841, "bond_order": 0.56, "charge": -0.97, "hydrogen_bonds_accepted": 0}, {"atoms": "Si2–O1", "group": "OH", "length_ang": 1.623, "bond_order": 0.82, "charge": -0.92, "hydrogen_bonds_accepted": 0, "angle_from_the_leaving_atom": 105}, {"atoms": "Si2–O3", "group": "OH", "length_ang": 1.621, "bond_order": 0.82, "charge": -0.92, "hydrogen_bonds_accepted": 0, "angle_from_the_leaving_atom": 105}, {"atoms": "Si2–C4", "group": "CH₂(Si)", "length_ang": 1.834, "bond_order": 0.83, "charge": -1.12, "angle_from_the_leaving_atom": 109}]}, {"point": "saddle 1", "what": "Between the two ends of its descents, Si2–F8 forms.", "unstable_mode_per_cm": "94i", "that_mode_mostly_changes": ["Si2–F8"], "free_energy_at_25_C_kJ_per_mol": {"ωB97M-V": 40.6, "PBE0-D3(BJ)": 44.7, "r²SCAN-D4": 38.4, "LC-ωPBE-D3(BJ)": 42.9, "ωB97M-V in C-PCM": 44.6}, "energy_without_thermal_terms_by_ωB97M-V_kJ_per_mol": -26.5, "centre": "Si2", "centre's_charge": 1.78, "centre's_neighbours": [{"atoms": "Si2–N6", "group": "NH₂(Si), which leaves", "length_ang": 1.86, "bond_order": 0.54, "charge": -0.95, "hydrogen_bonds_accepted": 0}, {"atoms": "Si2–O1", "group": "OH", "length_ang": 1.629, "bond_order": 0.79, "charge": -0.89, "hydrogen_bonds_accepted": 1, "angle_from_the_leaving_atom": 97}, {"atoms": "Si2–O3", "group": "OH", "length_ang": 1.642, "bond_order": 0.77, "charge": -0.9, "hydrogen_bonds_accepted": 0, "angle_from_the_leaving_atom": 96}, {"atoms": "Si2–C4", "group": "CH₂(Si)", "length_ang": 1.843, "bond_order": 0.8, "charge": -1.12, "angle_from_the_leaving_atom": 104}, {"atoms": "Si2–F8", "group": "F", "length_ang": 2.493, "bond_order": 0.12, "charge": -0.63, "hydrogen_bonds_accepted": 1, "angle_from_the_leaving_atom": 169}]}, {"point": "intermediate 1", "what": "an adduct", "molecules": "Si₃CH₁₂NO₂F + HF + 3 H₂O", "free_energy_at_25_C_kJ_per_mol": {"ωB97M-V": -1.4, "PBE0-D3(BJ)": 4.8, "r²SCAN-D4": -4.7, "LC-ωPBE-D3(BJ)": 3.9, "ωB97M-V in C-PCM": 2.8}, "energy_without_thermal_terms_by_ωB97M-V_kJ_per_mol": -83.1, "centre": "Si2", "centre's_charge": 1.79, "centre's_neighbours": [{"atoms": "Si2–N6", "group": "NH₂(Si), which leaves", "length_ang": 2.105, "bond_order": 0.35, "charge": -0.94, "hydrogen_bonds_accepted": 0}, {"atoms": "Si2–O1", "group": "OH", "length_ang": 1.689, "bond_order": 0.68, "charge": -0.86, "hydrogen_bonds_accepted": 1, "angle_from_the_leaving_atom": 82}, {"atoms": "Si2–O3", "group": "OH", "length_ang": 1.665, "bond_order": 0.72, "charge": -0.89, "hydrogen_bonds_accepted": 1, "angle_from_the_leaving_atom": 90}, {"atoms": "Si2–C4", "group": "CH₂(Si)", "length_ang": 1.869, "bond_order": 0.77, "charge": -1.11, "angle_from_the_leaving_atom": 90}, {"atoms": "Si2–F9", "group": "F", "length_ang": 1.701, "bond_order": 0.51, "charge": -0.64, "hydrogen_bonds_accepted": 0, "angle_from_the_leaving_atom": 174}]}, {"point": "saddle 2", "what": "Between the two ends of its descents, Si2–N6 breaks.", "unstable_mode_per_cm": "141i", "that_mode_mostly_changes": ["Si2–N6"], "free_energy_at_25_C_kJ_per_mol": {"ωB97M-V": -0.2, "PBE0-D3(BJ)": 6.3, "r²SCAN-D4": -1.9, "LC-ωPBE-D3(BJ)": 7.8, "ωB97M-V in C-PCM": 2.9}, "energy_without_thermal_terms_by_ωB97M-V_kJ_per_mol": -75.3, "centre": "Si2", "centre's_charge": 1.84, "centre's_neighbours": [{"atoms": "Si2–N6", "group": "NH₂(Si), which leaves", "length_ang": 2.465, "bond_order": 0.19, "charge": -0.98, "hydrogen_bonds_accepted": 0}, {"atoms": "Si2–O1", "group": "OH", "length_ang": 1.647, "bond_order": 0.75, "charge": -0.89, "hydrogen_bonds_accepted": 1, "angle_from_the_leaving_atom": 83}, {"atoms": "Si2–O3", "group": "OH", "length_ang": 1.668, "bond_order": 0.71, "charge": -0.86, "hydrogen_bonds_accepted": 1, "angle_from_the_leaving_atom": 78}, {"atoms": "Si2–C4", "group": "CH₂(Si)", "length_ang": 1.855, "bond_order": 0.79, "charge": -1.12, "angle_from_the_leaving_atom": 86}, {"atoms": "Si2–F8", "group": "F", "length_ang": 1.664, "bond_order": 0.56, "charge": -0.62, "hydrogen_bonds_accepted": 0, "angle_from_the_leaving_atom": 174}]}, {"point": "the products' complex", "molecules": "Si₂CH₇O₂F + SiH₆N⁺ + F⁻ + 3 H₂O", "free_energy_at_25_C_kJ_per_mol": {"ωB97M-V": -45.1, "PBE0-D3(BJ)": -46.4, "r²SCAN-D4": -52.5, "LC-ωPBE-D3(BJ)": -41.2, "ωB97M-V in C-PCM": -44.5}, "energy_without_thermal_terms_by_ωB97M-V_kJ_per_mol": -118.9, "centre": "Si2", "centre's_charge": 1.89, "centre's_neighbours": [{"atoms": "Si2–N6", "group": "NH₃(Si), which leaves", "length_ang": 3.875, "bond_order": 0, "charge": -0.81, "hydrogen_bonds_accepted": 0}, {"atoms": "Si2–O1", "group": "OH", "length_ang": 1.633, "bond_order": 0.77, "charge": -0.92, "hydrogen_bonds_accepted": 1}, {"atoms": "Si2–O3", "group": "OH", "length_ang": 1.622, "bond_order": 0.81, "charge": -0.95, "hydrogen_bonds_accepted": 0}, {"atoms": "Si2–C4", "group": "CH₂(Si)", "length_ang": 1.84, "bond_order": 0.79, "charge": -1.14}, {"atoms": "Si2–F8", "group": "F", "length_ang": 1.63, "bond_order": 0.61, "charge": -0.59, "hydrogen_bonds_accepted": 0}]}], "barrier": {"at_25_C_kJ_per_mol": {"ωB97M-V": 40.6, "PBE0-D3(BJ)": 44.7, "r²SCAN-D4": 38.4, "LC-ωPBE-D3(BJ)": 42.9, "ωB97M-V in C-PCM": 44.6}, "range_over_the_methods_kJ_per_mol": 6.3, "that_range_as_percent_of_ωB97M-V's_barrier": 16, "by_ωB97M-V_it_runs": "from the separate reactants to saddle 1", "its_parts_by_ωB97M-V_kJ_per_mol": {"energy_in_a_vacuum": -2.6, "the_continuum": -23.9, "zero_point_energy": 12.1, "thermal_enthalpy": -0.1, "minus_T_times_entropy": 55.0}, "the_same_rise_by_the_structures'_B3LYP-D4_kJ_per_mol": 40.6, "the_same_rise_in_repeats_kJ_per_mol": {"ωB97M-V/def2-QZVPPD": 43.7, "ωB97M-V by Psi4": 40.5}}, "rates": [{"celsius": 25, "barrier_by_ωB97M-V_kJ_per_mol": 40.6, "log10_of_the_rate_per_second_with_1_mol_per_L_of_etchant_with_its_parts_together": {"ωB97M-V": 5.7, "PBE0-D3(BJ)": 5.0, "r²SCAN-D4": 6.1, "LC-ωPBE-D3(BJ)": 5.3, "ωB97M-V in C-PCM": 5.0}}, {"celsius": 80, "barrier_by_ωB97M-V_kJ_per_mol": 51.3, "log10_of_the_rate_per_second_with_1_mol_per_L_of_etchant_with_its_parts_together": {"ωB97M-V": 5.3, "PBE0-D3(BJ)": 4.7, "r²SCAN-D4": 5.6, "LC-ωPBE-D3(BJ)": 4.9, "ωB97M-V in C-PCM": 4.7}}], "net_reaction": {"about": "That bond's reaction with the neutral reagent, between separate molecules in the continuum with no explicit water, each at 1 mol/L but for water, which is pure. Against eight measured equilibria, ωB97M-V's net reactions are 28 kJ/mol (109%) too favourable for the four in which HF replaces a borate's OH, and 6 (47%) off on average for the rest. Against the NBS tables (Wagman et al., J. Phys. Chem. Ref. Data 11, Suppl. 2, 1982), ωB97M-V in SMD hydrates a lone HF 14 kJ/mol (43%) too weakly, and a water 4 kJ/mol (16%) too strongly, which by itself makes the side with HF too high.", "smiles": "F + O[Si](O)(C[SiH3])N[SiH3] >> N[SiH3] + O[Si](O)(F)C[SiH3]", "free_energy_at_25_C_kJ_per_mol": {"ωB97M-V": -76.6, "PBE0-D3(BJ)": -71.6, "r²SCAN-D4": -81.1, "LC-ωPBE-D3(BJ)": -70.3, "CCSD(T)": -75.4, "ωB97M-V in C-PCM": -78.3}, "energy_without_thermal_terms_by_ωB97M-V_kJ_per_mol": -68.1}, "other_saddles_or_held_points": {"about": "These are the structures' own B3LYP-D4 energies, with no thermal terms, above the reactants' complex. None is on the paths above.", "list": [{"between": ["the products' complex", "an adduct"], "is_a_saddle": true, "energy_kJ_per_mol": 14.3, "changing_bonds_ang": ["O–H 1.37", "Si–N 2.40", "F–H 1.03"]}, {"between": ["intermediate 1", "an adduct"], "is_a_saddle": true, "energy_kJ_per_mol": 23.4, "changing_bonds_ang": ["O–H 1.18", "O–H 1.24", "O–H 1.60"]}]}, "starts_in_the_search": 9327, "series": ["Si(OH)₂R–NHSiH₃, in which what changes is the group R on the centre", "Si(CH₂SiH₃)(OH)₂–NHSiH₃ with each etchant"], "structures_ang": {"the separate cluster": ["O 1.724 0.617 -0.516", "Si 0.727 -0.699 -0.399", "O 1.477 -2.098 -0.866", "C -0.741 -0.536 -1.515", "Si -1.819 0.973 -1.259", "N 0.370 -0.731 1.277", "Si 0.544 0.531 2.450", "H 1.904 0.996 -1.389", "H 2.237 -2.396 -0.343", "H -1.373 -1.432 -1.381", "H -0.397 -0.545 -2.565", "H -2.964 0.970 -2.208", "H -1.047 2.224 -1.479", "H -2.369 1.009 0.122", "H -0.027 -1.601 1.632", "H 0.018 1.818 1.931", "H -0.223 0.139 3.658", "H 1.958 0.762 2.850"], "the reactants' complex": ["O -1.224 1.125 1.427", "Si -0.933 0.056 0.240", "O -0.910 0.665 -1.262", "C -2.099 -1.354 0.364", "Si -3.893 -1.026 -0.090", "N 0.780 -0.548 0.539", "Si 1.227 -1.352 2.109", "F 1.196 1.730 -2.343", "F 2.156 -0.131 -3.336", "O 0.491 3.144 1.684", "O 2.266 1.845 0.062", "O 1.464 -2.156 -1.641", "H -0.632 1.925 1.540", "H -0.122 1.124 -1.667", "H -1.730 -2.168 -0.285", "H -2.084 -1.734 1.400", "H -4.699 -2.255 0.119", "H -4.459 0.057 0.755", "H -4.011 -0.622 -1.514", "H 1.034 -1.193 -0.261", "H 2.652 -1.717 1.993", "H 0.359 -2.537 2.242", "H 0.992 -0.366 3.179", "H 1.730 0.722 -2.904", "H 1.422 0.275 0.409", "H 0.196 3.971 1.273", "H 1.214 2.807 1.101", "H 3.233 1.892 0.078", "H 1.996 1.905 -0.889", "H 0.683 -2.603 -2.002", "H 1.707 -1.484 -2.317"], "saddle 1": ["O -0.189 -0.481 -1.255", "Si 0.156 0.755 -0.252", "O 0.244 2.262 -0.899", "C 1.183 0.376 1.232", "Si 1.736 1.854 2.245", "N -1.557 0.956 0.444", "Si -2.962 0.898 -0.722", "F 2.367 0.882 -1.398", "F 3.717 -0.899 -1.860", "O -1.250 -2.790 -0.009", "O -2.096 -1.250 2.097", "O 1.425 -1.962 -2.722", "H 0.485 -0.976 -1.811", "H 1.087 2.422 -1.356", "H 0.594 -0.292 1.886", "H 2.079 -0.182 0.919", "H 2.430 1.407 3.480", "H 0.564 2.678 2.644", "H 2.665 2.712 1.468", "H -1.594 1.836 0.978", "H -2.567 1.620 -1.943", "H -4.086 1.563 -0.033", "H -3.240 -0.526 -0.969", "H 3.084 -0.022 -1.622", "H 1.300 -2.883 -2.444", "H -1.993 -3.139 -0.525", "H -0.922 -2.023 -0.527", "H -1.809 -1.910 1.418", "H -1.470 -1.352 2.830", "H 2.345 -1.730 -2.456", "H -1.725 0.198 1.160"], "intermediate 1": ["O 1.141 0.587 -1.487", "Si 1.128 0.149 0.144", "O 0.419 -1.302 0.548", "C 1.620 1.324 1.512", "Si 1.371 0.602 3.222", "N -0.777 1.042 0.072", "Si -0.897 2.591 -0.828", "F -2.646 -0.765 -1.686", "F 2.660 -0.585 0.035", "O -2.233 -1.870 0.804", "O 0.443 -3.158 -1.504", "O -0.601 -1.077 -2.854", "H 1.996 0.443 -1.922", "H -0.550 -1.394 0.714", "H 2.693 1.559 1.411", "H 1.075 2.279 1.479", "H 1.805 1.563 4.271", "H -0.065 0.292 3.459", "H 2.149 -0.651 3.400", "H -1.121 1.147 1.033", "H -1.143 2.274 -2.247", "H -2.041 3.354 -0.274", "H 0.346 3.363 -0.640", "H -1.738 -0.908 -2.231", "H -2.745 -1.368 1.457", "H -1.430 0.378 -0.366", "H -2.551 -1.551 -0.067", "H 1.340 -3.423 -1.760", "H 0.556 -2.589 -0.705", "H 0.008 -0.381 -2.503", "H -0.216 -1.923 -2.490"], "saddle 2": ["O -0.001 1.314 0.833", "Si 0.752 -0.082 1.277", "O -0.241 -1.369 1.654", "C 2.479 -0.401 0.679", "Si 3.338 1.047 -0.145", "N 0.042 -0.833 -0.960", "Si 0.056 -2.576 -1.216", "F 1.078 0.379 2.844", "F -3.089 2.120 -1.336", "O -0.361 2.204 -1.677", "O -2.964 -1.322 1.107", "O -2.771 1.352 0.903", "H -3.146 -1.778 0.271", "H -0.235 -1.609 2.594", "H 2.519 -1.253 -0.016", "H 3.084 -0.679 1.560", "H 3.365 2.232 0.751", "H 4.740 0.691 -0.487", "H 2.641 1.431 -1.400", "H -0.901 -0.442 -1.043", "H 0.119 -2.909 -2.663", "H 1.245 -3.159 -0.556", "H -1.186 -3.138 -0.644", "H -0.063 1.598 -0.119", "H -1.793 1.410 1.028", "H -1.997 -1.434 1.254", "H -0.050 3.117 -1.771", "H 0.620 -0.317 -1.628", "H -2.955 0.373 0.950", "H -2.981 1.771 -0.353", "H -1.340 2.263 -1.691"], "the products' complex": ["O -1.308 0.724 0.071", "Si -0.515 2.151 0.099", "O 1.030 2.016 0.577", "C -0.660 2.956 -1.550", "Si 0.127 2.049 -2.993", "N 0.496 -1.550 -0.449", "Si 1.353 -2.138 -1.932", "F -1.254 3.096 1.201", "F 1.984 -0.219 1.269", "O -1.704 -0.737 2.266", "O 0.668 -0.513 3.480", "O -1.224 -3.196 1.097", "H -1.503 0.225 0.914", "H 1.423 1.130 0.869", "H -1.731 3.103 -1.776", "H -0.201 3.959 -1.493", "H -0.173 2.745 -4.271", "H 1.601 1.983 -2.831", "H -0.388 0.658 -3.091", "H -0.031 -2.296 0.065", "H 2.240 -3.227 -1.482", "H 0.318 -2.612 -2.871", "H 2.106 -0.987 -2.462", "H 0.792 0.291 4.005", "H -1.490 -2.396 1.610", "H -0.209 -0.815 -0.639", "H -0.876 -0.615 2.811", "H -0.805 -3.783 1.743", "H 1.227 -0.385 2.662", "H 1.156 -1.097 0.257", "H -2.449 -0.522 2.848"]}, "run_times": ["search by a learned potential (OrbMol-v2) plus a model of solvation (31 atoms): 730 s on 32 vCPUs (AMD EPYC).", "convergence of saddles, with the descents to their ends, by B3LYP-D4 in C-PCM water, in PySCF, 4 runs (31 atoms): 349 to 1,234 s each on 16 vCPUs (AMD EPYC).", "relaxation of the lowest candidates by B3LYP-D4 in C-PCM water, in PySCF, 3 runs (31 atoms): 434 to 527 s each on 16 vCPUs (Intel Xeon).", "vibrations by B3LYP-D4 in C-PCM water, in PySCF, 5 runs (31 atoms): 633 to 883 s each on 32 vCPUs (AMD EPYC).", "def2-TZVPD single points in PySCF, in four functionals in SMD water, and in ωB97M-V also in C-PCM and a vacuum, 7 runs (31 atoms): 529 to 751 s each on 8 vCPUs (AMD EPYC, Intel Xeon).", "search by a learned potential (OrbMol-v2) plus a model of solvation, 3 runs (13 to 18 atoms): 39 to 190 s each on 16 vCPUs (AMD EPYC).", "relaxation of the lowest candidates by B3LYP-D4 in C-PCM water, in PySCF (18 atoms): 223 s on 8 vCPUs (AMD EPYC).", "vibrations by B3LYP-D4 in C-PCM water, in PySCF (18 atoms): 230 s on 16 vCPUs (Intel Xeon).", "relaxation of the lowest candidates by B3LYP-D4 in C-PCM water, in PySCF, 4 runs (2 to 13 atoms): 12 to 165 s each on 4 vCPUs (AMD EPYC).", "vibrations by B3LYP-D4 in C-PCM water, in PySCF, 4 runs (2 to 13 atoms): 7 to 311 s each on 4 vCPUs (AMD EPYC).", "search by a learned potential (OrbMol-v2) plus a model of solvation, 2 runs (2 to 7 atoms): 11 to 22 s each on 4 vCPUs (AMD EPYC).", "ωB97M-V/def2-QZVPPD single point in SMD water, in PySCF, 5 runs (31 atoms): 315 to 591 s each on 16 vCPUs (AMD EPYC, Intel Xeon).", "def2-TZVPD single points in PySCF, in four functionals in SMD water, and in ωB97M-V also in C-PCM and a vacuum, 5 runs (2 to 18 atoms): 11 to 272 s each on 4 vCPUs (AMD EPYC, Intel Xeon).", "ωB97M-V/def2-QZVPPD single point in SMD water, in PySCF (18 atoms): 169 s on 8 vCPUs (AMD EPYC).", "ωB97M-V/def2-QZVPPD single point in SMD water, in PySCF (13 atoms): 82 s on 4 vCPUs (Intel Xeon)."]}